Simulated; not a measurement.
{"formula": "Y6Pt2Te3Se", "space_group": "C2/m", "property": "Bader charges", "method": {"name": "r²SCAN+rVV10, with Bader's analysis of the density", "program": "our DFT code", "known_error": "In our tests on over 100 crystals, our DFT code's and VASP's mean charges of an element differed by 0.01 e in the median, and by about 0.3 e at most, in perchlorates, where our DFT code's match a calculation with all the electrons."}, "notes": ["A Bader charge is not an oxidation state: in a salt it's usually smaller, and in an alloy it also counts how the atoms share the space.", "Our own script averages the atoms' charges, and gives any maximum of the density on a bond between two like atoms of a non-metal or metalloid to those atoms.", "Electrons between the atoms, as in an electride, count as an atom's unless the density has a maximum there.", "The values leave out spin–orbit coupling."], "structure": {"cell": {"a": 7.19, "b": 12.48, "c": 7.589, "beta": 108.34}, "sites": [["Y", "4i", 0.2236, 0, 0.2152], ["Y", "8j", 0.247, 0.326, 0.2169], ["Pt", "4g", 0, 0.1677, 0], ["Te", "2c", 0, 0, 0.5], ["Te", "4h", 0, 0.3391, 0.5], ["Se", "2b", 0, 0.5, 0]], "relaxed_in": "r²SCAN+rVV10", "starting_structure": "a calculated one from the Alexandria database"}, "values": {"mean_charges_e": {"Y": 1.76, "Pt": -2.4, "Te": -1.41, "Se": -1.51}, "mean_basin_volumes_Å3": {"Y": 16.2, "Pt": 36.4, "Te": 40.3, "Se": 32.6}}, "ground_state": {"method": "r²SCAN+rVV10", "program": "our DFT code", "energy_above_hull_meV_per_atom": 29, "magnetic_order": "none"}, "notes_on_the_results": {"notes": ["The remaining notes are on the crystal's structure and ground state.", "Spin–orbit coupling takes the ground state's density of states at the Fermi level from 0.50 to 0.40 per eV per atom."]}, "run_times": {"this_property": ["Our DFT code, r²SCAN+rVV10 single point with Bader charges (12 atoms, 294 k-points): 27 s on 16 vCPUs (AMD EPYC)."]}}